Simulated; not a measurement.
{"material": "amorphous SiO₂/largely crystalline HfO₂ with an oxide layer of Pb", "family": "dipole layers between amorphous silica and largely crystalline hafnia", "design": {"dopant": "Pb", "codopant": null, "share": 50}, "added_cations_1e14_per_cm2": {"Pb": 7.26}, "method": "Learned potentials made this structure. NEP89 quenched the two films, and PET-MAD relaxed them, and then, with every mass set to 25 u, melted the middle of the stack at 5000 K, held it at 3200 K for 4.5 ps, cooled it to 1400 K in 9 ps and then to 100 K, and relaxed it. r²SCAN at 500 eV (PAW, Γ point, dipole correction) then relaxed it for up to 12 steps, towards 0.12 eV/Å. Atoms tagged 0 stayed where the potentials put them, and those tagged 2 moved as one body. The undoped stacks' and crystalline oxides' values were calculated beforehand in the DFT code, with the same PAW files. A threshold shift is the vacuum step of a blank, which is the same stack with a layer of HfO₂, less this stack's.", "check_against_measurements": "This method missed its check: for six elements, differences between mean shifts were 0.32 V off, where 0.25 was allowed and predicting no change gives 0.44. That supports a large change's direction, and not its size. The other quantities are unchecked. No measured shift was compared for Pb.", "limits": "There is no silicon channel, gate metal or fixed charge, and the layer was put at the interface by hand. The potentials have no explicit long-range electrostatics. PET-MAD's energies favour large dipoles more than r²SCAN's do, so it probably exaggerates differences between layers. The slab's free faces can set its gap. The melt's height is fixed by an assumed volume for each oxide, which the added thickness mostly repeats.", "note": "This is one small glass. Its step scatters from glass to glass by 0.6 to 1.2 V, depending on the layer, so only the mean of many is a prediction. A state's shares are as the DFT code divides it among the atoms, and another division would give other shares.", "zero_of_the_shifts": "The blank only adds HfO₂ to HfO₂, which should shift nothing, yet its vacuum step lies 0.26 ± 0.05 V from that of the stack with no layer, for an unknown cause. So the zero of these shifts is unsure by about that much, and those from the blank were mostly more negative than the measured ones.", "threshold_shift_of_all_cells_V": {"mean": -0.876, "standard_error": 0.071, "cells": 128, "mean_from_the_stack_with_no_layer": -0.611}, "r2SCAN": {"vacuum_step_hafnia_less_silica_eV": -0.691, "slab_gap_eV": 3.593, "highest_filled_state_shares": {"Si": 0.02, "O": 0.75, "Hf": 0.02, "Pb": 0.21}, "lowest_empty_state_shares": {"Si": 0.03, "O": 0.43, "Hf": 0.02, "Pb": 0.53}, "threshold_shift_V": -0.682, "largest_force_left_eV_per_angstrom": 0.089, "dopants": {"Pb": {"effective_coordination_number": 3.63, "oxygen_bond_angstrom": 2.4, "share_of_its_oxygens_on_Si": 0.56, "share_of_its_oxygens_on_Hf": 0.52}}, "Si_O_Si_bridges": 41, "oxygens_on_one_Si": 14, "O_O_bonds": 0}, "structure_from_the_learned_potentials": {"cell_angstrom": [10.5, 10.5, 30.0], "elements": "Si Si Si O Si O Si O O O O Si Si Si Si O O Si O Si Si O O Si O Si O O Si O O Si O Si O Si Si O Si Si Si O O O O O O O O Si O O O O Si O O O O O O O O O O O O O O O O O O Hf Hf O O O O O O O O O Hf O O O O O O O O Hf O O O Hf O Hf O O Hf O Hf Hf Hf O O O Hf O O Hf Hf O O Hf O O Hf Hf O O O Hf Hf O O Hf Hf O Hf O O O O Hf Hf O O Hf O O Pb O O Pb O Pb O Pb O Pb Pb O O Pb O Pb", "tags": "1011110001110111010111011010011010000100011100000101010010010000010101112111121121112221222121112212112211222222221122221121211112112121121212211111111111111111", "positions_angstrom": [[2.939, 6.526, 11.642], [4.583, 10.281, 6.384], [5.884, 6.791, 11.538], [1.451, 2.684, 12.546], [7.513, 8.832, 12.98], [8.374, 3.893, 10.316], [7.96, 3.932, 8.769], [3.571, 0.845, 5.626], [2.392, 4.998, 7.888], [4.266, 9.448, 14.929], [5.864, 6.861, 9.934], [2.859, 7.046, 17.62], [2.43, 1.911, 6.142], [2.724, 3.711, 12.702], [4.623, 2.107, 10.833], [3.33, 1.004, 10.353], [4.439, 0.126, 7.986], [5.75, 9.792, 15.513], [9.932, 1.533, 7.642], [8.563, 6.216, 12.225], [9.611, 10.257, 11.11], [4.476, 6.35, 12.152], [4.771, 2.489, 9.164], [0.713, 1.355, 13.241], [3.866, 3.324, 11.642], [3.667, 1.329, 8.788], [3.069, 6.436, 10.015], [2.744, 3.464, 5.714], [8.448, 7.494, 6.94], [3.137, 6.094, 16.391], [2.122, 5.178, 12.156], [3.612, 7.319, 6.671], [8.495, 7.522, 13.248], [7.721, 10.218, 6.202], [0.664, 5.128, 6.022], [2.115, 6.365, 8.719], [6.062, 6.389, 8.409], [5.752, 1.479, 11.701], [2.249, 4.91, 6.263], [8.604, 1.15, 8.496], [9.87, 1.815, 6.038], [10.396, 1.914, 17.171], [10.274, 8.969, 10.367], [8.404, 9.882, 12.131], [9.361, 3.34, 5.701], [0.924, 1.578, 5.573], [7.606, 2.42, 8.311], [9.434, 7.773, 8.218], [8.337, 8.736, 5.9], [9.944, 7.54, 9.708], [4.711, 6.505, 7.549], [3.06, 3.94, 14.249], [7.852, 10.403, 7.815], [6.944, 9.494, 14.349], [9.651, 4.77, 6.444], [9.295, 4.494, 8.017], [0.658, 6.469, 9.458], [6.132, 10.405, 5.857], [3.072, 6.178, 5.614], [6.999, 5.758, 12.104], [4.128, 8.732, 6.084], [7.008, 7.414, 7.634], [8.808, 6.131, 6.11], [6.715, 4.896, 8.399], [2.352, 7.602, 7.68], [4.406, 2.954, 18.628], [8.712, 0.802, 5.459], [2.294, 7.829, 12.277], [2.51, 1.845, 7.77], [9.027, 0.797, 10.007], [6.251, 8.291, 12.096], [9.515, 5.0, 12.643], [8.646, 1.686, 24.468], [3.336, 7.039, 20.429], [8.336, 10.429, 20.452], [7.809, 3.473, 15.318], [4.489, 10.409, 18.826], [8.616, 3.437, 22.513], [1.595, 3.606, 19.241], [5.776, 0.842, 16.02], [0.962, 8.672, 24.541], [4.555, 8.634, 20.812], [7.272, 5.225, 20.474], [1.977, 8.577, 20.313], [4.771, 5.174, 22.998], [8.65, 8.678, 24.477], [8.614, 10.425, 22.522], [1.641, 0.085, 18.773], [5.891, 3.428, 22.701], [3.401, 1.679, 24.48], [8.619, 6.936, 22.512], [2.069, 1.621, 20.644], [0.646, 6.931, 22.712], [0.497, 1.754, 19.262], [4.058, 5.156, 20.795], [9.869, 5.175, 20.847], [3.402, 8.669, 24.468], [7.36, 6.927, 24.094], [9.769, 1.669, 20.906], [10.026, 5.182, 22.999], [9.486, 3.447, 18.999], [7.237, 7.206, 18.601], [7.355, 3.432, 24.094], [3.367, 6.908, 22.52], [8.329, 6.975, 20.357], [3.088, 10.377, 20.317], [10.026, 8.677, 23.011], [3.361, 10.431, 22.523], [3.362, 3.419, 22.514], [3.4, 5.165, 24.474], [10.027, 1.68, 23.006], [0.96, 1.68, 24.536], [0.957, 5.18, 24.532], [7.358, 10.429, 24.102], [5.903, 8.719, 18.887], [10.076, 4.973, 17.038], [0.639, 3.43, 22.715], [2.111, 10.426, 24.111], [6.211, 8.675, 24.525], [0.64, 10.427, 22.728], [8.214, 3.545, 20.536], [3.342, 3.273, 20.286], [6.205, 5.178, 24.523], [7.163, 2.761, 17.907], [8.647, 5.186, 24.465], [0.273, 5.14, 18.964], [5.789, 1.562, 19.058], [7.075, 10.42, 18.74], [9.894, 6.979, 18.978], [2.11, 6.922, 24.105], [0.367, 8.871, 18.866], [9.692, 8.769, 17.08], [4.77, 1.679, 23.004], [9.746, 8.785, 20.785], [6.208, 1.685, 24.527], [4.589, 1.624, 20.839], [7.177, 8.703, 20.6], [4.778, 8.673, 23.001], [8.98, 3.273, 16.942], [5.886, 10.429, 22.717], [4.195, 7.448, 18.521], [2.11, 3.426, 24.103], [5.892, 6.924, 22.703], [1.907, 8.33, 17.344], [8.643, 0.154, 16.743], [9.658, 0.076, 18.931], [1.8, 0.436, 14.031], [0.038, 4.099, 10.691], [8.966, 6.771, 10.729], [8.288, 7.104, 16.639], [2.075, 6.238, 18.886], [1.627, 5.537, 14.93], [6.187, 8.822, 16.756], [2.616, 10.474, 16.244], [8.061, 2.86, 13.117], [7.192, 1.782, 20.532], [0.287, 0.494, 11.903], [5.623, 3.126, 16.065], [9.912, 1.849, 14.028], [3.441, 9.784, 12.658]]}, "structure_after_r2SCAN": {"cell_angstrom": [10.5, 10.5, 30.0], "elements": "Si Si Si O Si O Si O O O O Si Si Si Si O O Si O Si Si O O Si O Si O O Si O O Si O Si O Si Si O Si Si Si O O O O O O O O Si O O O O Si O O O O O O O O O O O O O O O O O O Hf Hf O O O O O O O O O Hf O O O O O O O O Hf O O O Hf O Hf O O Hf O Hf Hf Hf O O O Hf O O Hf Hf O O Hf O O Hf Hf O O O Hf Hf O O Hf Hf O Hf O O O O Hf Hf O O Hf O O Pb O O Pb O Pb O Pb O Pb Pb O O Pb O Pb", "tags": "1011110001110111010111011010011010000100011100000101010010010000010101112111121121112221222121112212112211222222221122221121211112112121121212211111111111111111", "positions_angstrom": [[2.99, 6.437, 11.618], [4.583, 10.281, 6.384], [5.943, 6.773, 11.528], [1.423, 2.653, 12.513], [7.602, 8.874, 12.844], [8.368, 3.893, 10.318], [7.96, 3.932, 8.769], [3.571, 0.845, 5.626], [2.392, 4.998, 7.888], [4.45, 9.638, 14.663], [5.88, 6.862, 9.928], [3.103, 7.223, 17.146], [2.43, 1.911, 6.142], [2.736, 3.623, 12.694], [4.702, 2.05, 10.809], [3.421, 0.948, 10.357], [4.439, 0.126, 7.986], [5.915, 9.99, 15.27], [9.932, 1.533, 7.642], [8.628, 6.247, 12.189], [9.767, 10.221, 10.976], [4.532, 6.299, 12.116], [4.771, 2.489, 9.164], [0.771, 1.244, 13.117], [3.957, 3.14, 11.766], [3.667, 1.329, 8.788], [3.088, 6.512, 9.992], [2.744, 3.464, 5.714], [8.448, 7.494, 6.94], [3.333, 6.294, 15.894], [2.216, 5.029, 11.965], [3.612, 7.319, 6.671], [8.535, 7.557, 13.216], [7.721, 10.218, 6.202], [0.664, 5.128, 6.022], [2.115, 6.365, 8.719], [6.062, 6.389, 8.409], [5.962, 1.486, 11.544], [2.249, 4.91, 6.263], [8.604, 1.15, 8.496], [9.87, 1.815, 6.038], [10.606, 2.03, 16.685], [10.449, 8.954, 10.231], [8.541, 9.805, 11.932], [9.361, 3.34, 5.701], [0.924, 1.578, 5.573], [7.606, 2.42, 8.311], [9.434, 7.773, 8.218], [8.337, 8.736, 5.9], [9.98, 7.524, 9.679], [4.711, 6.505, 7.549], [3.004, 3.955, 14.219], [7.852, 10.403, 7.815], [7.097, 9.776, 14.082], [9.651, 4.77, 6.444], [9.295, 4.494, 8.017], [0.652, 6.41, 9.443], [6.132, 10.405, 5.857], [3.072, 6.178, 5.614], [7.069, 5.752, 12.095], [4.128, 8.732, 6.084], [7.008, 7.414, 7.634], [8.808, 6.131, 6.11], [6.715, 4.896, 8.399], [2.352, 7.602, 7.68], [4.619, 3.032, 18.091], [8.712, 0.802, 5.459], [2.278, 7.615, 12.414], [2.51, 1.845, 7.77], [9.104, 0.81, 9.975], [6.301, 8.28, 12.063], [9.67, 5.1, 12.535], [8.881, 1.802, 23.973], [3.545, 7.159, 19.946], [8.564, 10.526, 19.964], [7.929, 3.496, 14.897], [4.674, 10.493, 18.353], [8.851, 3.553, 22.018], [1.842, 3.742, 18.723], [5.891, 1.02, 15.865], [1.196, 8.788, 24.046], [4.786, 8.733, 20.336], [7.524, 5.317, 20.046], [2.21, 8.705, 19.842], [5.005, 5.29, 22.502], [8.884, 8.794, 23.982], [8.848, 10.541, 22.026], [1.856, 0.226, 18.336], [6.125, 3.543, 22.206], [3.635, 1.794, 23.985], [8.854, 7.052, 22.017], [2.291, 1.773, 20.164], [0.881, 7.046, 22.217], [0.716, 1.896, 18.795], [4.271, 5.266, 20.288], [10.136, 5.317, 20.346], [3.636, 8.785, 23.973], [7.595, 7.043, 23.599], [9.988, 1.805, 20.416], [10.261, 5.298, 22.504], [9.736, 3.567, 18.513], [7.43, 7.269, 18.178], [7.589, 3.548, 23.599], [3.602, 7.024, 22.025], [8.565, 7.068, 19.885], [3.31, 10.506, 19.858], [10.261, 8.793, 22.516], [3.595, 10.547, 22.028], [3.596, 3.534, 22.019], [3.634, 5.281, 23.979], [10.262, 1.796, 22.511], [1.194, 1.796, 24.041], [1.192, 5.296, 24.037], [7.592, 10.545, 23.607], [6.132, 8.798, 18.476], [10.279, 5.078, 16.541], [0.873, 3.546, 22.22], [2.346, 10.541, 23.616], [6.446, 8.791, 24.03], [0.874, 10.543, 22.233], [8.428, 3.618, 20.03], [3.581, 3.391, 19.77], [6.44, 5.294, 24.028], [7.384, 2.964, 17.532], [8.882, 5.302, 23.969], [0.499, 5.262, 18.473], [6.031, 1.628, 18.541], [7.284, 10.501, 18.319], [10.08, 7.097, 18.426], [2.344, 7.038, 23.609], [0.604, 8.991, 18.386], [10.044, 8.899, 16.538], [5.004, 1.795, 22.508], [9.994, 8.878, 20.294], [6.442, 1.801, 24.032], [4.816, 1.74, 20.327], [7.428, 8.792, 20.171], [5.012, 8.789, 22.506], [9.166, 3.382, 16.468], [6.12, 10.544, 22.222], [4.439, 7.529, 18.066], [2.345, 3.542, 23.607], [6.127, 7.04, 22.208], [2.215, 8.557, 16.919], [9.021, 0.278, 16.129], [9.891, 0.184, 18.451], [1.907, 0.383, 13.879], [0.074, 4.066, 10.685], [8.932, 6.871, 10.694], [8.588, 7.208, 16.248], [2.266, 6.408, 18.384], [1.639, 5.767, 14.625], [6.375, 8.928, 16.396], [2.935, 10.79, 16.061], [7.953, 2.603, 12.76], [7.408, 1.871, 20.054], [0.482, 0.426, 11.721], [5.721, 3.393, 15.792], [9.877, 1.535, 13.839], [3.417, 9.649, 12.56]]}, "run_times": ["melt and quench of 2 cells with the learned potential PET-MAD, 64 runs (160 atoms): 1,930 to 5,071 s each on 4 vCPUs (AMD EPYC, Intel Xeon).", "r²SCAN relaxation, 128 runs (160 atoms): 90 to 915 s each on 16 vCPUs (AMD EPYC, Intel Xeon).", "HSE06 single point, 4 runs (160 atoms): 415 to 471 s each on 16 vCPUs (AMD EPYC)."]}